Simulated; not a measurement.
{"formula": "Ti2Ru", "space_group": "Cmcm", "property": "electric field gradients and quadrupole couplings", "method": {"name": "r²SCAN", "program": "dft", "known_error": "In our tests on 74 crystals, 83 quadrupole couplings of various elements lay typically 10% from the measured ones, and within 25% four times in five, though small ones can be far off."}, "notes": ["The gradients are for atoms at rest. Vzz is the tensor's principal value of largest size. A coupling is the size of eQVzz/h, for the isotope's tabulated quadrupole moment Q (Stone, IAEA, INDC(NDS)-0833, 2021). A site's number counts its element's sites in the structure's order."], "caution": "Some of these results are doubtful; see the notes after them.", "values": {"sites": {"Ti1": {"Vzz_1e21_V_per_m2": 1.32, "asymmetry": 0.94, "Vzz_axis": "along a", "isotope": "49Ti", "quadrupole_coupling_size_MHz": 7.9, "highest_NQR_line_MHz": 1.53}, "Ti2": {"Vzz_1e21_V_per_m2": 3.36, "asymmetry": 0.04, "Vzz_axis": "along c", "isotope": "49Ti", "quadrupole_coupling_size_MHz": 20.0, "highest_NQR_line_MHz": 4.29}, "Ru": {"Vzz_1e21_V_per_m2": -2.29, "asymmetry": 0.41, "isotope": "101Ru", "quadrupole_coupling_size_MHz": 25.4, "highest_NQR_line_MHz": 7.4}}}, "structure": {"cell": {"a": 3.091, "b": 13.306, "c": 4.43}, "sites": [["Ti", "4c", 0, 0.08, 0.25], ["Ti", "4c", 0, 0.7637, 0.25], ["Ru", "4c", 0, 0.4191, 0.25]], "relaxed_in": "r²SCAN", "starting_structure": "a calculated one from the Open Quantum Materials Database"}, "ground_state": {"method": "r²SCAN", "program": "dft", "energy_above_hull_meV_per_atom": 1, "magnetic_order": "none"}, "notes_on_the_results": {"notes": ["At Ru, a coarser mesh of k-points may change the gradient by up to a quarter, or by 0.04 × 10²¹ V/m² where it is small.", "Where the asymmetry is near 1, Vzz's sign and axis say little."]}, "run_times": {"this_property": ["r²SCAN single point with electric field gradients (6 atoms, 4,500 k-points): 17 s on 16 vCPUs (AMD EPYC).", "r²SCAN single point with electric field gradients (6 atoms, 2,058 k-points): 28 s on 4 vCPUs (AMD EPYC).", "Together these used 6.4 vCPU-minutes."]}}